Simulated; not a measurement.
{"film": "amorphous In–Ga–Zn oxide (In:Ga:Zn = 2:2:1)", "defect": "one added H", "method": "Plane-wave PAW DFT in VASP 6.6.1, with the potentials In_d, Ga_d_GW, Zn, O and H, at 450 eV, in a periodic amorphous cell of about 72 metal atoms, made self-consistent at the one k-point (¼, ¼, ¼). Each run begins with a rough one in PBEsol, which in a charged cell gives a BRMIX warning, as it starts from neutral atoms. Every run is a single point at a structure that r²SCAN relaxed in our DFT code, in a cell that a learned potential had quenched. A defect's structure is a minimum from a search about one site. It needn't be the lowest there, nor its charge the stable one. The cell has one defect for about 100 O, and a uniform background cancels any charge. Its O are matched to the perfect film's by the least movement, which also names any vacant site, and a distance from the defect is from the nearest of that site and its H. r²SCAN and LAK are meta-GGAs, and HSE06 is a screened hybrid. A shift is a core electron's binding energy, as XPS sees it, less its element's mean in the perfect cell. An initial-state shift has no hole, and is that of the depth of r²SCAN's 1s level, for the metals too. A shift with the hole comes from the cost in total energy of taking an electron from one atom's O 1s, In 3d, Ga 2p or Zn 2p shell and out of the cell, while the valence electrons relax, without spin, and the atoms and the other core electrons are held. That cost less the 1s level's depth is set against its mean over eight O, or two atoms of that metal, drawn at random from the perfect cell, and the difference is added to the initial-state shift. A defect's cell is aligned with the perfect one on the levels of the half of the atoms that lie furthest from the defect. The atoms described are any hydroxyl's O, the nearest metal to any H on metal and, where electrons are trapped, the nearby metal or pair of metals whose spheres gain most s electrons in r²SCAN. Beside an H, those must also match the metals that hold the electrons in our DFT code. If that leaves no O or no metal, the most changed one is added, which is that within 4 Å whose 1s level the defect moves most, up or down. In, Ga and Zn count as bonded to O within 2.65, 2.35 and 2.5 Å, and to H within 2.45, 2.2 and 2.25, and H to O within 1.3.", "film's_making": "The film is modelled by 8 cubic, periodic and stoichiometric cells of 168 atoms, with no surface and no hydrogen of their own. A learned potential cooled each from a melt, at 10 K/ps from 1,900 to 700 K, at no pressure. r²SCAN relaxed the cells to zero pressure, though a cube keeps a shear stress of about 1 GPa, and aged them: it put a vacancy (neutral, and +2) or a proton at each O, or a hydride beside each metal atom, relaxed, undid that and relaxed again, and kept any form that was over 0.04 eV lower with no O–O or metal–metal bond. A wider search can still find lower ones. A sputtered or ALD film isn't made so, and its structure may differ.", "known_errors": "An initial-state shift can have the wrong sign beside a defect: in our first 450 or so defects, r²SCAN's hole added 0.4 to 1.0 eV at a hydroxyl, and took 0.3 to 1.0 eV from a metal with trapped electrons, 0.2 ± 0.1 from a hydride's metal and 0.1 ± 0.2 from an O beside a vacancy. Beside a charged defect that was alone, with no free carriers, the shifts would be roughly 0.2 eV higher for each positive charge and lower for each negative one, which can be 100% of them, and that isn't added. The few drawn atoms leave the zero of the shifts with a hole unsure by about 0.04 eV, or 8% of a shift of 0.5 eV. In five defects' cells, a cutoff of 600 eV or four k-points moved r²SCAN's shifts by at most 0.01 eV, or 2% of their mean size. Between gases, such shifts were within about 5% of those of PySCF with all electrons, though each metal had only two or three gases. No larger cell was tried, and no second code has repeated a film.", "lab_check": "Against hydroxyls' measured O 1s shifts in eight crystalline hydroxides and oxyhydroxides, r²SCAN's were 14% (0.16 eV) off on average, mostly too small, which passes our bar of 25%. LAK's and HSE06's were 12% off. In amorphous InGaZnO₄, ZnGa₂O₄ and ZnAl₂O₄, seven separations of O 1s from a metal's line, less the same in that metal's own oxide, were 92% (0.23 eV) off in r²SCAN, which misses that bar, though the sources themselves scatter by 0.1 to 0.3 eV. The shifts of metal–metal bonds in GaSe and InSe had the right sign and were 33% too small, but are too few for a test. No shift at a vacancy or a hydride was checked.", "series": "XPS shifts: added H atoms in amorphous In–Ga–Zn oxide (In:Ga:Zn = 2:2:1)", "cell": {"name": "cell 6, site 107", "atoms_with_no_defect": "In28 Ga28 Zn14 O98", "side_Å": 13.03, "film's_density_g/cm³": 5.88}, "charge": "+1", "hydrogen_is": "a hydroxyl", "atoms_within_4_Å_of_the_defect_or_described_below,_by_their_numbers_in_this_cell,_xyz_in_Å": "H 168: 0.00 0.00 0.00; O 138: 0.50 -0.09 0.86; O 123: -1.29 0.21 -1.13; Ga 32: -1.04 -0.37 1.87; O 71: -0.09 2.46 0.01; Ga 46: 1.27 1.76 1.29; Ga 35: -0.51 1.87 -1.81; In 14: -0.45 -0.97 -2.63; O 97: -1.56 -2.06 1.32; O 129: -2.32 0.90 1.50; O 81: -0.57 -2.83 -1.41; O 107: 2.81 0.97 -1.39; Ga 50: -0.47 -3.22 0.42; Zn 59: -1.35 2.55 1.71; O 127: 0.25 0.88 -3.24; In 18: -3.34 0.49 -0.23; O 75: 0.21 1.94 2.80; O 73: 2.94 0.92 1.49; O 156: 1.36 -3.30 0.70; O 102: 1.54 -1.60 -2.97; Ga 44: 2.94 -0.68 -2.22; Zn 56: 1.86 -2.29 2.44; O 72: -1.00 -0.50 3.68; Zn 67: 1.82 -3.08 -1.59; O 104: 3.35 -1.94 -0.95", "atoms": [{"line": "O 1s of atom 138", "is": "a hydroxyl's O", "neighbours_(and_how_many_O_each_metal_has)": "Ga at 1.87 Å (4 O), Ga at 2.05 Å (5 O); H at 0.997 Å", "from_the_defect_Å": 1.0, "in_the_perfect_film": "Ga at 1.81 Å (4 O), Ga at 1.95 Å (5 O), Zn at 2.08 Å (5 O)", "moved_from_there_Å": 0.48, "initial-state_shift_in_r²SCAN_eV": 0.61, "of_which_the_change_from_the_perfect_film_eV": 1.15, "shift_with_the_hole_eV": {"r²SCAN": 1.3, "LAK": 1.41, "HSE06": 1.31}}, {"line": "Zn 2p of atom 56", "is": "the most changed metal within 4 Å", "neighbours": "O at 1.90, 2.02, 2.07 and 2.11 Å; nearest metal In at 3.07 Å", "from_the_defect_Å": 3.83, "in_the_perfect_film": "O at 1.97, 2.08, 2.16, 2.16 and 2.19 Å; nearest metal Ga at 3.05 Å", "moved_from_there_Å": 0.49, "initial-state_shift_in_r²SCAN_eV": 0.13, "of_which_the_change_from_the_perfect_film_eV": 0.45, "shift_with_the_hole_eV": {"r²SCAN": 0.11, "LAK": 0.08, "HSE06": 0.14}}], "other_atoms_within_4_Å": {"columns": "the atom (and its neighbours), its distance from the defect in Å, its initial-state shift in r²SCAN, and the change in that from the perfect film, in eV", "rows": ["O 123 (In2Ga) 1.73 -0.30 0.35", "Ga 32 (4 O) 2.17 0.03 0.44", "O 71 (Ga2Zn2) 2.46 0.20 0.05", "Ga 46 (5 O) 2.53 0.00 0.08", "Ga 35 (5 O) 2.65 0.03 0.09", "In 14 (5 O) 2.83 -0.21 0.18", "O 97 (Ga2Zn) 2.90 0.27 0.07", "O 129 (InGaZn) 2.91 0.10 0.21", "O 81 (InGa2Zn, was InGa2) 3.22 0.25 0.17", "O 107 (Ga3) 3.28 0.90 0.01", "Ga 50 (4 O) 3.28 0.14 0.03", "Zn 59 (4 O) 3.35 0.07 0.11", "O 127 (In2Ga) 3.36 -0.50 0.02", "In 18 (5 O) 3.38 0.27 0.16", "O 75 (InGaZn) 3.41 -0.21 0.20", "O 73 (InGa2Zn) 3.42 -0.08 0.01", "O 156 (InGaZn2) 3.64 -0.01 0.01", "O 102 (In2GaZn, was InGaZn) 3.71 0.17 0.11", "Ga 44 (4 O) 3.75 0.20 -0.04", "O 72 (InGa2) 3.85 0.18 0.31", "Zn 67 (6 O, was 5 O) 3.92 0.22 0.07", "O 104 (Ga2Zn, was InGa2Zn) 3.99 -0.15 -0.08"]}, "initial-state_shifts_in_r²SCAN_of_the_cell's_97_O_other_than_a_hydroxyl's": {"mean_change_from_the_perfect_film_of_the_13_within_4_Å_eV": 0.11, "greatest_eV": {"here": 0.9, "at_the_same_sites_in_the_perfect_film": 0.91}, "number_over_+0.8_eV": {"here": 1, "at_the_same_sites_in_the_perfect_film": 2}}, "rough_addition_to_the_shifts_beside_the_defect_if_it_were_alone,_with_no_background_or_free_carriers,_as_a_point_charge_in_the_film's_calculated_static_permittivity_eV": 0.21, "mean_seconds_for_one_hole_on_16_vCPUs,_with_the_last_two_starting_from_r²SCAN's_orbitals": {"the start in PBEsol": 282, "r²SCAN": 550, "LAK": 664, "HSE06": 2868}, "run_times": ["r²SCAN ground state, with core levels and field gradients, in VASP, 2 runs (168 to 169 atoms): 792 to 976 s each on 16 vCPUs (Intel Xeon).", "single points with a core hole in r²SCAN, then LAK, then HSE06, in VASP, 2 runs (169 atoms): 3,372 to 5,361 s each on 16 vCPUs (AMD EPYC, Intel Xeon).", "LAK ground state, with core levels and field gradients, in VASP (169 atoms): 735 s on 16 vCPUs (AMD EPYC).", "HSE06 ground state, with core levels and field gradients, in VASP (169 atoms): 2,794 s on 16 vCPUs (AMD EPYC)."]}